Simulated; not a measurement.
{"formula": "SrCa2S3", "space_group": "Immm", "property": "electric field gradients and quadrupole couplings", "method": {"name": "r²SCAN", "program": "dft", "known_error": "In our tests on 74 crystals, 83 quadrupole couplings of various elements lay typically 10% from the measured ones, and within 25% four times in five, though small ones can be far off."}, "notes": ["The gradients are for atoms at rest. Vzz is the tensor's principal value of largest size. A coupling is the size of eQVzz/h, for the isotope's tabulated quadrupole moment Q (Stone, IAEA, INDC(NDS)-0833, 2021). A site's number counts its element's sites in the structure's order.", "The remaining notes are on the crystal's structure and ground state.", "The gap in r²SCAN is typically 20 to 30% too narrow, by our tests."], "caution": "Some of these results are doubtful; see the notes after them.", "values": {"sites": {"Sr": {"Vzz_1e21_V_per_m2": -1.79, "asymmetry": 0.85, "isotope": "87Sr", "quadrupole_coupling_size_MHz": 13.2, "highest_NQR_line_MHz": 2.07}, "Ca": {"Vzz_1e21_V_per_m2": 0.59, "asymmetry": 0.47, "isotope": "43Ca", "quadrupole_coupling_size_MHz": 0.579, "highest_NQR_line_MHz": 0.121}, "S1": {"Vzz_1e21_V_per_m2": -1.96, "asymmetry": 0.42, "Vzz_axis": "along b (towards a neighbouring Sr)", "isotope": "33S", "quadrupole_coupling_size_MHz": 3.28, "highest_NQR_line_MHz": 1.69}, "S2": {"Vzz_1e21_V_per_m2": 1.07, "asymmetry": 0.32, "Vzz_axis": "along b (towards a neighbouring Ca)", "isotope": "33S", "quadrupole_coupling_size_MHz": 1.8, "highest_NQR_line_MHz": 0.916}}}, "structure": {"cell": {"a": 4.104, "b": 5.835, "c": 12.338}, "sites": [["Sr", "2a", 0, 0, 0], ["Ca", "4i", 0, 0, 0.3333], ["S", "2d", 0.5, 0, 0.5], ["S", "4j", 0.5, 0, 0.1744]], "relaxed_in": "r²SCAN", "starting_structure": "a calculated one from the Alexandria database"}, "ground_state": {"method": "r²SCAN", "program": "dft", "energy_above_hull_meV_per_atom": 18, "magnetic_order": "none"}, "notes_on_the_results": {"notes": ["By Löwdin's projections, S1's p orbital along the axis of Vzz holds 1.66 electrons, and the two across it 1.64 each on average; S2's p orbital along the axis of Vzz holds 1.64 electrons, and the two across it 1.65 each on average. These counts move charge from anions to cations, so they compare only between sites with like neighbours, and to about 0.03 electron. In our tests an imbalance of under 0.2 electron followed the gradient poorly.", "Where the asymmetry is near 1, Vzz's sign and axis say little.", "The remaining notes are on the crystal's structure and ground state.", "Another structure of this formula, one from OQMD in space group P-3m1, lies 6 meV per atom below the crystal."]}, "run_times": {"this_property": ["r²SCAN single point with electric field gradients (6 atoms, 243 k-points): 6 s on 4 vCPUs (AMD EPYC).", "r²SCAN single point (6 atoms, 243 k-points): 7 s on 4 vCPUs (AMD EPYC).", "Together these used 52 vCPU-seconds."]}}